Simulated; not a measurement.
{"formula": "LiMgHgF6", "space_group": "C2/c", "property": "effective masses", "method": {"name": "r²SCAN without spin–orbit coupling or phonons, as the bare bands' conductivity masses, averaged over each edge's carriers at 300 K", "program": "The DFT code and BoltzTraP2 26.3.1"}, "notes": ["A carrier's mass is the harmonic mean over directions.", "The distance to the next band is the least at one k-point, among the states within 0.1 eV of the edge.", "The moments are held in their order, which a real crystal may have lost at 300 K. Another order, even of nearly the same energy, can halve or double a heavy mass.", "The remaining notes are on the crystal's structure and ground state.", "r²SCAN can choose the wrong magnetic order, or give one to a crystal that really has none."], "caution": "Some of these results are doubtful; see the notes after them.", "structure": {"cell": {"a": 5.142, "b": 8.906, "c": 9.325, "beta": 92.21}, "sites": [["Li", "4e", 0, 0.3335, 0.25], ["Mg", "4e", 0, 0.6758, 0.25], ["Hg", "4a", 0, 0, 0], ["F", "8f", 0.1563, 0.4921, 0.8673], ["F", "8f", 0.1734, 0.1615, 0.8698], ["F", "8f", 0.1906, 0.1873, 0.3575]], "relaxed_in": "r²SCAN", "starting_structure": "a calculated one from the Alexandria database"}, "values": {"electron_mass_mₑ": 13, "electron_masses_by_direction_mₑ": {"at 7° from [10−1]": 9.7, "along b": 13, "at 22° from the normal to the bc plane": 18}, "electron_density_of_states_mass_mₑ": 16, "effective_density_of_conduction_states_at_300_K_per_cm3": 1.6e+21, "distance_to_the_next_conduction_band_of_its_spin_eV": 0.0, "hole_mass_mₑ": 4.7, "hole_masses_by_direction_mₑ": {"at 2° from [10−1]": 3.0, "along b": 4.4, "at 30° from the normal to the bc plane": 13}, "hole_density_of_states_mass_mₑ": 9.1, "effective_density_of_valence_states_at_300_K_per_cm3": 6.9e+20, "distance_to_the_next_valence_band_of_its_spin_eV": 0.0}, "ground_state": {"method": "r²SCAN", "program": "dft", "energy_above_hull_meV_per_atom": 49, "magnetic_order": "antiferromagnetic"}, "notes_on_the_results": {"notes": ["The gap of these bands, 0.50 eV, is well under HSE06's, 1.57, so their edges may be other states than the real ones, or have other shapes.", "The magnetic cell is twice as large as the crystal's primitive cell. That folds the bands, so the next band can be the same one, brought from another wavevector.", "The remaining notes are on the crystal's structure and ground state.", "The crystal's relaxation began in space group P-31c with 18 atoms in the primitive cell, and didn't keep that symmetry.", "Against the structure on which the magnetic orders were first compared, the lowest one's relaxation strains the crystal by up to 2.4% and shifts atoms by up to 0.15 Å.", "In r²SCAN, a gap as narrow as this crystal's is often half the real one, or less."], "on_the_method": {"known_error": "We have no test on magnets or on bands as narrow as its electrons' and holes', whose masses depend strongly on the functional, and whose real carriers often hop as small polarons."}}, "run_times": {"this_property": ["r²SCAN single point with band energies, 9 runs (36 atoms, 384 k-points, spin-polarised): from 48 s (bands at 46 k-points) to 5.3 min (bands at 255 k-points) on 16 vCPUs, summing to 24 min.", "BoltzTraP2, band interpolation and Boltzmann transport (36 atoms, 24 bands, 745 irreducible k-points): 27 s on 4 vCPUs (AMD EPYC).", "Together these used 6.5 vCPU-hours."]}}